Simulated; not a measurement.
{"property": "segregation of a dopant, solute or vacancy to a planar fault", "host": "Ag", "host_structure": "fcc", "fault": "coherent twin boundary on (1 1 1)", "guest": "Sc on a site of Ag", "series": ["Guests on sites of Ag at the coherent twin boundary on (1 1 1) in fcc Ag"], "definition": "A segregation energy is that of the cell with the guest at a site, less that with it at the reference, 7.1 Å from the fault's middle. A negative one means that the fault binds the guest.", "method": "r²SCAN in VASP 6.6.1, with plane waves and PAW, in a fixed periodic cell of 168 sites, in which the faults lie 17 Å apart and the guest 10.1 Å from its images. The learned potential PET-MAD, which knows no charge, relaxed 12 starts, with the guest or its neighbours pushed off each site. r²SCAN relaxed every atom, from each ideal site, with no shake to break a start's symmetry. It took the PAW files Ag and Sc_sv, and our own optimiser moved the atoms. Any Bader charges are critic2's, on VASP's grid, and any moments are within the PAW spheres. The plane waves had a cutoff of 350 eV, with Gaussian smearing of 0.2 eV, and energies are taken to zero width. It was relaxed on 4×4×1 k-points, and its energy is on 6×6×2. Each final structure was run with and without spin, on the coarser mesh, and the lower state kept. PBEsol and RPBE repeated the main sites as single points on r²SCAN's structures, at 350 and 350 eV. The structures were scaled by 0.987 for PBEsol and 1.026 for RPBE, which brings the pure host to that functional's own volume. There is no spin–orbit coupling, and no vibration or temperature. Neighbours are listed out to 3.54 Å, or to 1.22 times the nearest one's distance if that is more. The clean fault's and the perfect crystal's values are from smaller cells, with their own meshes and cutoffs.", "known_errors": "No segregation energy has been checked directly. The changes that they imply in an intrinsic fault's energy missed their check against four measured alloys of Cu and Ag, with 5 to 10% of solute: all fell, as measured, but the median error was 75% (8 mJ/m²), and the three of Cu fell too far. Wider or longer cells, or denser k-meshes, moved the energies of ten substitutional solutes in nonmagnetic elemental metals by 0.005 eV (5%) on average, and at most by 0.02. Larger cells weren't tried in compounds. A search with three times the starts and no symmetry changed one of 13 cases drawn at random, none of them an interstitial, by over 0.01 eV. That was Ni in TiN, by 0.06, which can leave its site in several directions. A metal's expansion is an estimate, corrected by the finer mesh's stress and a guessed stiffness, and can differ by 0.05 Å from its relaxed structure's. Any checks and tests that are quoted were made in another program, our DFT code, on like cells. On six nonmagnetic solutes in metals, the two programs' segregation energies differed on average by 0.005 eV (6%) in r²SCAN, and 0.006 (9%) in PBEsol and RPBE.", "segregation_energy_on_the_site_nearest_the_fault's_middle_eV": {"r2SCAN": 0.003, "PBEsol": 0.008, "RPBE": 0.002}, "agreement": "Every method is within 0.01 of zero.", "lowest_site_near_the_fault": {"height_ang": -2.38, "segregation_energy_eV": {"r2SCAN": -0.004, "PBEsol": -0.004, "RPBE": -0.001}}, "sites": [{"height_ang": 0.0, "segregation_energy_eV": {"r2SCAN": 0.003, "PBEsol": 0.008, "RPBE": 0.002}, "r2SCAN": {"without_the_guest": {"stacking": "hexagonal", "neighbours_ang": "6 Ag at 2.904, 6 Ag at 2.909"}, "neighbours_ang": "6 Ag at 2.920, 6 Ag at 2.932", "move_off_the_site_ang": 0.0, "bader_charge_e": 1.6, "segregation_on_the_coarser_mesh_eV": 0.003}}, {"height_ang": -2.38, "segregation_energy_eV": {"r2SCAN": -0.004, "PBEsol": -0.004, "RPBE": -0.001}, "r2SCAN": {"without_the_guest": {"stacking": "cubic", "neighbours_ang": "9 Ag at 2.904, 3 Ag at 2.909"}, "neighbours_ang": "6 Ag at 2.920, 6 Ag at 2.935", "move_off_the_site_ang": 0.01, "bader_charge_e": 1.6, "segregation_on_the_coarser_mesh_eV": -0.001}}, {"height_ang": -4.75, "segregation_energy_eV": {"r2SCAN": 0.0}, "r2SCAN": {"without_the_guest": {"stacking": "cubic", "neighbours_ang": "12 Ag at 2.905"}, "neighbours_ang": "6 Ag at 2.917, 6 Ag at 2.928", "move_off_the_site_ang": 0.0, "bader_charge_e": 1.6, "segregation_on_the_coarser_mesh_eV": 0.001}}, {"height_ang": -7.12, "role": "the reference", "stands_at_eV": 0.0, "r2SCAN": {"without_the_guest": {"stacking": "cubic", "neighbours_ang": "12 Ag at 2.905"}, "neighbours_ang": "6 Ag at 2.917, 6 Ag at 2.928", "move_off_the_site_ang": 0.0, "bader_charge_e": 1.6}}], "clean_fault_r2SCAN": {"energy_mJ_per_m2": 9.3, "expansion_along_the_normal_ang": 0.01, "volume_for_each_site_ang3": 17.33}, "perfect_crystal_r2SCAN": {"space_group": "Fm-3m (225)", "unstrained_cell_to_which_the_indices_refer": {"a_ang": 4.106, "b_ang": 4.106, "c_ang": 4.106, "alpha": 90.0, "beta": 90.0, "gamma": 90.0}, "bulk_modulus_at_fixed_shape_and_sites_GPa": 103}, "structures_r2SCAN": {"about": "The atoms are those nearest the guest, in Å from it, with z along the fault's normal.", "cell_ang": [[8.711, -5.029, 0.0], [0.0, 10.058, 0.0], [0.0, 0.0, 33.229]], "at_a_height_of_0.0_ang": ["Sc 0.000 0.000 0.000", "Ag 1.468 2.523 0.000", "Ag 2.919 0.010 0.000", "Ag -1.451 -2.533 0.000", "Ag 1.451 -2.533 0.000", "Ag -2.919 0.010 0.000", "Ag -1.468 2.523 0.000", "Ag 1.462 0.844 -2.398", "Ag 1.462 0.844 2.398", "Ag 0.000 -1.688 -2.398", "Ag 0.000 -1.688 2.398", "Ag -1.462 0.844 -2.398", "Ag -1.462 0.844 2.398", "Ag -2.890 -1.668 -2.372", "Ag -2.890 -1.668 2.372", "Ag 2.890 -1.668 -2.372", "Ag 2.890 -1.668 2.372", "Ag 0.000 3.337 -2.372", "Ag 0.000 3.337 2.372", "Ag -4.348 -2.511 0.000", "Ag 0.000 5.021 0.000", "Ag 4.348 -2.511 0.000", "Ag 1.449 -4.203 -2.385", "Ag 1.449 -4.203 2.385", "Ag -2.915 3.356 -2.385", "Ag -2.915 3.356 2.385", "Ag -1.452 -0.839 -4.762", "Ag -1.452 -0.839 4.762", "Ag 1.452 -0.839 -4.762", "Ag 1.452 -0.839 4.762"], "at_the_reference": ["Sc 0.000 0.000 0.000", "Ag 1.458 2.526 -0.002", "Ag 2.917 0.000 -0.002", "Ag -1.458 -2.526 -0.002", "Ag 1.458 -2.526 -0.002", "Ag -2.917 0.000 -0.002", "Ag -1.458 2.526 -0.002", "Ag -1.462 -0.844 2.391", "Ag 1.462 -0.844 2.391", "Ag 0.000 1.689 2.391", "Ag 1.462 0.844 -2.393", "Ag 0.000 -1.688 -2.393", "Ag -1.462 0.844 -2.393", "Ag 2.894 1.671 2.372", "Ag 0.000 -3.341 2.372", "Ag -2.894 1.671 2.372", "Ag -2.894 -1.671 -2.375", "Ag 2.894 -1.671 -2.375", "Ag 0.000 3.342 -2.375", "Ag 4.355 2.514 -0.002", "Ag 0.000 -5.029 -0.002", "Ag -4.355 2.514 -0.002", "Ag 2.913 -3.356 2.379", "Ag -1.450 4.200 2.379", "Ag 1.450 -4.200 -2.381", "Ag -2.912 3.356 -2.381", "Ag 1.451 0.838 4.757", "Ag 0.000 -1.676 4.757", "Ag -1.451 0.838 4.757", "Ag -1.451 -0.838 -4.760"]}, "run_times": ["r²SCAN relaxation of the perfect crystal, in VASP (1 atoms): 360 s on 16 vCPUs (AMD EPYC).", "r²SCAN relaxation of a fault, with single points of it and of the perfect crystal, in VASP (14 atoms): 1,988 s on 32 vCPUs (AMD EPYC).", "a search of a guest's sites and forms on the learned potential PET-MAD (168 atoms): 51 s on 16 vCPUs (Intel Xeon).", "r²SCAN runs of the wide cell without a guest, in VASP, 2 runs (168 atoms): 3,624 to 20,328 s each on 32 vCPUs (AMD EPYC, Intel Xeon).", "r²SCAN relaxation and single point of a guest at one site, in VASP, 4 runs (168 atoms): 10,052 to 20,948 s each on 32 vCPUs (AMD EPYC).", "PBEsol search for the perfect crystal's volume, in VASP (1 atoms): 79 s on 16 vCPUs (AMD EPYC).", "PBEsol single points on r²SCAN's structures, in VASP, 3 runs (168 atoms): 5,412 to 8,937 s each on 32 vCPUs (AMD EPYC).", "RPBE search for the perfect crystal's volume, in VASP (1 atoms): 108 s on 16 vCPUs (AMD EPYC).", "RPBE single points on r²SCAN's structures, in VASP, 3 runs (168 atoms): 7,651 to 10,680 s each on 32 vCPUs (AMD EPYC)."]}